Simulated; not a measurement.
{"material": "amorphous SnO₂", "defect": "Cl in place of O", "method": "These results are calculated by density functional theory, in the hybrid HSE06 unless a key names another functional. The film is modelled by 6 periodic cells, with no surface, which were chosen from 8 for a low energy and a wide gap. First the learned potential PET-MAD-S 1.6 quenched them from the melt at about 60 K/ps, with springs to keep hot anions from pairing. r²SCAN then aged each by keeping whichever of over 100 local disturbances lowered it, and r²SCAN+rVV10 relaxed it to zero stress. Plain r²SCAN then relaxed its atoms once more. Each site is a random O atom of a cell. The film only relaxes about the defect, and isn't melted or annealed with it, so an impurity that was there during growth may be bonded otherwise. Our plane-wave PAW DFT code relaxed each charge at fixed volume and spin, first in r²SCAN (500 eV) from distorted starts and from the neighbouring charges' structures, and then in HSE06 (450 eV) from the best of those, at the k-point (¼, ¼, ¼), with Γ too for the band edges. Spin–orbit coupling and zero-point motion are left out. Charged cells have Kumagai and Oba's correction, and vertical levels that of Gake et al., both in our own code, with the film's dielectric constants from perturbation theory in r²SCAN, at Γ in one to three of its cells.", "known_error": "In our tests, mostly on vacancies, H and main-group guests in oxides and nitrides, a site's thermodynamic level in HSE06 moved by 0.05 eV in VASP at the same structures (root mean square), by 0.2 in a cell four times as large, and by 0.2 with 60% more starts, which moved a mean of six sites by 0.1. Most hardly moved, and a few by 1 eV or more. Those starts moved HSE06's vertical levels by 0.4 eV, and formation energies in both HSE06 and r²SCAN by 0.2, apart from two sites in Si₃N₄. Where we compared them, HSE06's gaps of such cells lay from about 1.5 eV under measured ones (SiO₂ and AlN) to about 1 over (Nb₂O₅), so whether a level near an edge is in a real film's gap isn't settled.", "check_against_measurements": "In HSE06, eleven vertical levels in amorphous oxides were 0.9 eV from measured absorption, photoemission and detrapping energies (root mean square), which misses our bar of 0.6, though an absorption also has the attraction that these leave out. The error in a change was 1.2 eV, against 2.1 for predicting none. HSE06's thermodynamic levels in two silicate glasses failed against redox potentials in melts: under 80% of pairs were in order, and changes were worse than predicting none. A melt compensates each charge and these cells don't, and the errors follow the defect's charge, by about 1 eV for each unit.", "definitions": "A level is the Fermi level at which two relaxed charges are equal in energy, whatever barrier lies between them. A vertical level keeps the atoms of its first charge, and has no attraction between electron and hole. Each method's edges are its own highest filled and lowest empty levels of the same cell with nothing added. They can be tail states, and they and the film's own traps can lie on the miscoordinated atoms that a fast quench leaves. U is the level at which a charge gains an electron less that at which it loses one. It is given only at sites where every carrier is on or beside the defect, so its mean needn't be the difference of the mean levels. A carrier counts as spread if under about half of it lies in a sphere of 15 atoms' volume. So small a cell can't hold a shallow, hydrogen-like state. A state with no unpaired electron is spin-restricted. Each method has its own state of each charge, which is the lowest that it found, except that one with a spread carrier has to be 0.7 eV lower to count, and one with a carrier trapped elsewhere 0.5 eV. Charges that weren't tried can be lower, as the film itself can trap further carriers. A bond is any contact within 0.45 Å of the covalent radii's sum that no third atom bridges at over 80°. Formation energies have the Fermi level at the method's own valence edge, and exchange atoms with Cl₂ molecules and O₂ molecules. They leave out what the glass itself gained, where undoing the defect shows a gain. An atom's spin or share is that in its Voronoi cell.", "charges_tried": ["+1", "0", "−1"], "site": "6 of 6", "place_angstrom": [3.95, 7.14, 8.32], "bonds_of_the_O_that_was_there_in_r2scan": "Sn at 2.11, Sn at 2.13, Sn at 2.17 Å", "the_host_cells_atoms_by_number_of_bonds_in_r2scan": {"O": {"2": 8, "3": 61, "4": 1}, "Sn": {"5": 7, "6": 28}}, "structure_before_relaxing_made_from_the_r2scan_host": {"lattice_angstrom": [[11.036, -0.02, -0.331], [-0.02, 10.767, -0.171], [-0.331, -0.171, 11.378]], "positions_angstrom": {"O1": [4.85, 9.28, 6.89], "O2": [3.89, 9.91, 4.09], "O3": [2.71, 6.24, 3.47], "O4": [9.47, 9.41, 8.02], "O5": [6.16, 4.84, 8.57], "O6": [8.44, 7.43, 4.58], "O7": [1.76, 2.31, 2.91], "O8": [10.11, 1.2, 3.82], "O9": [5.57, 9.32, 1.49], "O10": [2.18, 9.19, 8.8], "O11": [1.41, 1.11, 9.73], "O12": [7.77, 2.54, 9.96], "O13": [6.33, 2.31, 7.04], "O14": [0.44, 9.58, 10.88], "O15": [3.7, 8.34, 10.75], "O16": [6.9, 0.8, 0.77], "O17": [3.95, 3.95, 4.07], "O18": [7.13, 0.04, 8.0], "O19": [1.82, 6.3, 9.83], "O20": [2.27, 10.71, 1.93], "O21": [5.94, 9.47, 9.78], "O22": [2.13, 7.87, 5.91], "O23": [10.85, 1.7, 0.72], "O24": [-0.2, 7.07, 3.4], "O25": [8.54, 2.58, 1.86], "O26": [10.04, 9.32, 5.06], "O27": [0.37, 2.41, 6.87], "O28": [5.15, 2.22, 10.38], "O29": [0.41, 4.64, 2.21], "O30": [4.96, 6.5, 1.28], "O31": [3.71, 0.07, 11.08], "O32": [8.27, 8.08, 1.56], "O33": [3.18, 2.52, 0.39], "O34": [0.71, 10.38, 7.2], "O35": [2.19, 5.55, 7.22], "O36": [7.56, 7.76, 10.46], "O37": [6.51, 0.27, 5.11], "O38": [2.63, 3.28, 8.81], "O39": [7.45, 5.03, 0.3], "O40": [5.82, 8.35, 4.37], "O41": [4.09, 4.14, 6.58], "O42": [0.75, 4.85, 5.16], "O43": [4.21, 1.64, 5.51], "O44": [4.13, 0.46, 8.41], "O45": [6.8, 5.04, 5.98], "O46": [0.28, 3.77, 10.74], "O47": [0.1, 4.55, 8.33], "O48": [8.9, 5.67, 9.53], "O49": [8.75, 3.62, 7.44], "O50": [8.96, 1.18, 6.1], "O51": [8.42, 10.25, 10.65], "O52": [2.62, 5.11, 1.09], "O53": [7.68, 7.57, 7.45], "O54": [9.31, 3.83, 4.5], "O55": [1.39, 0.34, 4.61], "O56": [9.99, 1.33, 8.86], "O57": [6.19, 5.39, 3.31], "O58": [2.34, 7.82, 1.09], "O59": [9.43, 5.92, 6.42], "O60": [4.3, 4.95, 10.26], "O61": [8.78, 5.51, 2.22], "O62": [4.53, 6.48, 5.41], "O63": [-0.05, 7.38, 8.27], "O64": [10.6, 9.62, 1.99], "O65": [6.87, 2.84, 3.99], "O66": [7.91, 10.31, 2.98], "O67": [4.86, 1.07, 2.82], "O68": [10.82, 6.63, 0.1], "O69": [5.52, 3.57, 1.5], "Sn70": [4.28, 5.11, 2.45], "Sn71": [-0.12, 5.76, 9.91], "Sn72": [5.42, 0.49, 6.83], "Sn73": [8.78, 6.56, 0.27], "Sn74": [3.81, 5.01, 8.33], "Sn75": [3.31, 1.68, 9.77], "Sn76": [8.8, 1.57, 0.14], "Sn77": [7.35, 4.09, 2.28], "Sn78": [3.29, 6.45, 11.25], "Sn79": [0.55, 2.72, 8.95], "Sn80": [5.83, 10.04, 3.29], "Sn81": [1.43, 3.25, 1.09], "Sn82": [8.2, 1.77, 7.95], "Sn83": [-0.12, 0.58, 5.96], "Sn84": [6.14, 3.91, 10.3], "Sn85": [9.55, 7.96, 6.49], "Sn86": [3.93, 8.38, 5.34], "Sn87": [5.52, 3.35, 5.45], "Sn88": [7.88, 5.45, 7.72], "Sn89": [11.24, 10.25, 8.74], "Sn90": [9.36, 8.68, 3.19], "Sn91": [6.6, 6.61, 4.8], "Sn92": [8.15, 1.3, 4.24], "Sn93": [7.17, 9.48, 0.36], "Sn94": [10.37, 4.1, 6.19], "Sn95": [4.18, 9.2, 8.94], "Sn96": [2.78, 5.3, 5.3], "Sn97": [0.42, 0.61, 2.7], "Sn98": [1.91, 7.44, 7.88], "Sn99": [3.13, 1.02, 3.88], "Sn100": [5.05, 1.63, 0.93], "Sn101": [2.59, 9.67, 0.28], "Sn102": [7.71, 9.14, 8.89], "Sn103": [1.22, 6.54, 2.03], "Sn104": [10.31, 5.11, 3.42], "Cl105": [3.95, 7.14, 8.32]}}, "gap_in_hse06_ev": 2.37, "gap_in_r2scan_ev": 1.29, "levels": [{"charges": "+1/0", "above_valence_edge_in_hse06_ev": null, "below_conduction_edge_in_hse06_ev": null, "notes_on_hse06": ["Here there is no value, as a carrier is spread over the cell at charge 0."]}, {"charges": "0/−1", "above_valence_edge_in_hse06_ev": null, "below_conduction_edge_in_hse06_ev": null, "notes_on_hse06": ["Here there is no value, as a carrier is spread over the cell at charge 0 and −1."]}], "states_in_hse06": [{"charge": "+1", "unpaired_electrons": 0, "lowest_of_the_charges_tried_at_fermi_levels": "throughout the gap", "formation_energy_in_hse06_ev": -1.46, "formation_energy_in_r2scan_ev": -0.62, "correction_included_in_hse06_ev": 0.18, "bonds_of_the_added_Cl": "Sn at 2.54, Sn at 2.59 Å", "unpaired_electrons_tried_in_either_method": [0], "starts": {"HSE06": 1, "r²SCAN": 6}, "largest_force_ev_per_angstrom": 0.036, "relaxed_positions_of_atoms_that_moved_over_0.15_angstrom": {"O1": [4.7, 9.43, 6.84], "O2": [3.98, 9.97, 3.97], "O5": [6.35, 4.67, 8.55], "O19": [1.93, 6.11, 9.8], "O22": [2.12, 8.27, 5.43], "O34": [0.63, 10.17, 7.24], "O35": [2.28, 6.21, 7.08], "O38": [2.46, 3.24, 8.81], "O40": [5.95, 8.44, 4.4], "O41": [3.9, 4.27, 6.68], "O47": [0.27, 4.57, 8.26], "O62": [4.52, 6.56, 5.27], "O63": [-0.07, 7.47, 8.06], "Sn74": [3.24, 5.05, 8.43], "Sn86": [4.05, 8.47, 5.22], "Sn87": [5.45, 3.45, 5.54], "Sn89": [11.06, 10.29, 8.82], "Sn95": [4.19, 9.43, 9.07], "Sn98": [1.57, 8.14, 7.27], "Cl105": [4.84, 7.09, 8.34]}}, {"charge": "0", "unpaired_electrons": 1, "carriers": "some spread over the cell", "bonds_of_the_added_Cl": "Sn at 2.55, Sn at 2.59 Å", "atoms_with_most_spin": [{"atom": "Sn71", "spin": 0.03, "from_the_added_atom_angstrom": 5.3, "bonds": "O at 2.00, O at 2.02, O at 2.03, O at 2.09, O at 2.24, O at 2.34 Å"}], "unpaired_electrons_tried_in_either_method": [1], "starts": {"HSE06": 3, "r²SCAN": 10}, "largest_force_ev_per_angstrom": 0.013, "relaxed_positions_of_atoms_that_moved_over_0.15_angstrom": {"O1": [4.7, 9.43, 6.84], "O2": [3.98, 9.98, 3.98], "O5": [6.35, 4.66, 8.55], "O10": [2.3, 9.11, 8.76], "O19": [1.96, 6.1, 9.79], "O22": [2.11, 8.28, 5.45], "O34": [0.62, 10.15, 7.25], "O35": [2.28, 6.21, 7.09], "O38": [2.47, 3.24, 8.81], "O40": [5.94, 8.44, 4.4], "O41": [3.9, 4.27, 6.68], "O47": [0.28, 4.58, 8.26], "O62": [4.52, 6.56, 5.27], "Sn74": [3.25, 5.05, 8.44], "Sn86": [4.04, 8.48, 5.23], "Sn87": [5.45, 3.46, 5.55], "Sn89": [11.05, 10.29, 8.83], "Sn95": [4.2, 9.43, 9.07], "Sn98": [1.56, 8.12, 7.29], "Cl105": [4.85, 7.08, 8.33]}}, {"charge": "−1", "unpaired_electrons": 0, "carriers": "some spread over the cell", "bonds_of_the_added_Cl": "Sn at 2.55, Sn at 2.60 Å", "other_minima": [{"uncorrected_energy_over_this_in_hse06_ev": 0.39, "unpaired_electrons": 2}], "unpaired_electrons_tried_in_either_method": [0, 2], "starts": {"HSE06": 2, "r²SCAN": 18}, "largest_force_ev_per_angstrom": 0.018, "relaxed_positions_of_atoms_that_moved_over_0.15_angstrom": {"O1": [4.7, 9.43, 6.84], "O2": [3.98, 9.99, 3.99], "O5": [6.35, 4.66, 8.54], "O10": [2.3, 9.1, 8.75], "O19": [1.98, 6.09, 9.8], "O22": [2.1, 8.28, 5.45], "O25": [8.46, 2.5, 1.99], "O34": [0.61, 10.13, 7.26], "O35": [2.27, 6.21, 7.09], "O38": [2.46, 3.23, 8.82], "O41": [3.9, 4.28, 6.69], "O47": [0.28, 4.58, 8.26], "O62": [4.51, 6.56, 5.28], "Sn71": [-0.04, 5.85, 9.82], "Sn74": [3.25, 5.05, 8.45], "Sn86": [4.03, 8.48, 5.23], "Sn87": [5.45, 3.46, 5.57], "Sn89": [11.05, 10.29, 8.84], "Sn95": [4.2, 9.43, 9.06], "Sn98": [1.53, 8.12, 7.29], "Cl105": [4.86, 7.08, 8.34]}}]}